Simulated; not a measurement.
{"material": "amorphous HfO₂ on monolayer WSe₂", "family": "amorphous insulators on monolayer channels", "design": {"channel": "WSe2", "host": "Hf", "guest": "Hf", "share": 0.4, "nitrogen": 0}, "what": "one periodic stack of amorphous HfO₂ and monolayer WSe₂, with two interfaces", "formula": "Hf39W12H8O82Se24", "method": "A stack is periodic, with one perfect trigonal prismatic sheet of 12 formula units between the two faces of a film of the insulator. The film was melted and quenched alone by the learned potential PET-MAD, with every mass set to 25 u, and four hydrogens on each face, which extra anions balance (two H₂O in an oxide). Restraints kept it within 21 Å, the anions apart, and each hydrogen on an anion near its face. That potential, with D3's dispersion, laid the sheet on the film and set the stack's height. Then r²SCAN+rVV10 relaxed its atoms for up to about eight steps at Γ, and r²SCAN at one other k-point lined up the sheet and the film's middle by the potentials at their atoms. The insulator's edges are medians over 6 cells of the glass alone, which PET-MAD quenched and r²SCAN relaxed. They are from PBE0 with 1/ε∞ of exact exchange, in one snapshot of PET-MAD's zero-point and 300 K vibrations. The sheet is cut from the 2H crystal, as r²SCAN+rVV10 relaxes that. Its edges are the free sheet's in HSE06, each moved as spin–orbit coupling moves r²SCAN's. The code is our DFT code, but for the crystal, the spin–orbit shifts and the glass's ε∞, which are VASP's.", "check_against_measurements": {"summary": "This method failed its check, against 20 barriers for holes by photoemission on MoS₂ and WS₂ of one or more layers. A change of insulator was 1.31 eV off (root mean square), where 0.5 was allowed and predicting no change gives 1.28. The values were 1.0 eV off, and the worst, one each of TiO₂ and ZnO, 2.5 eV. Three changes of channel on silica were 0.95 eV off, against 0.57. Six conduction edges by internal photoemission were from 0.4 eV too low to 1.4 eV too high. These figures are from before hydrogen was tethered to the anions in the melt. The channel's gap, which the barrier for electrons subtracts, is unchecked, as are the density, the permittivity and the bonds.", "properties": {}}, "caveats": ["The barriers rest on the dipoles of the film's faces, which the potential and the assumed amount of hydrogen set, and the standard errors leave that out. The potential feels no long-range field, and nothing keeps a film unpolarised. So a stack's barriers are for the film's middle, between faces whose own can differ by 2 eV. An insulator that is grown on a sheet may meet it quite differently, and its screening of the sheet's gap isn't included.", "A stack has a gap if r²SCAN gives it over 0.3 eV at its one k-point. The others are averaged in, and the mean is unsound if they are the majority.", "By our own rule, a cell is partly crystallised if its cations' strongest Bragg peak is over half a perfect crystal's. Glassy ones have 0.15 to 0.4 of it, and some lie between.", "The hybrid's gaps of these glasses can miss those of real films by about 2 eV either way. Silica's is 9.9 eV against a measured 8.9 (Afanas'ev and Stesmans, 2000).", "The quick quench leaves defects in some films, such as molecules of water, or silicon with under four anions."], "this_stack": {"electron_barrier_ev": 1.377, "hole_barrier_ev": 3.091, "r2scan_gap_at_one_k_point_ev": 2.278}, "mean_of_all_stacks": {"electron_barrier_ev": 1.555, "hole_barrier_ev": 2.914, "percent_with_a_gap": 100.0}, "partly_crystallised": false, "strongest_bragg_peak_of_the_cations": 0.232, "closest_pair_across_without_hydrogen": {"atoms": "Se–O", "angstrom": 3.02}, "hydrogens_on_no_anion": 0, "quench_ps": 13.8, "structure_from_learned_potential": {"lattice_angstrom": [[11.424, 0.0, 0.0], [-5.712, 9.894, 0.0], [0.0, 0.0, 24.18]], "sites_fractional": [["W", 0.1623, 0.6785, 0.0658], ["Se", 0.8296, 0.3452, 0.9964], ["Se", 0.829, 0.346, 0.1341], ["W", 0.3294, 0.012, 0.0655], ["Se", 0.9965, 0.678, 0.996], ["Se", 0.9948, 0.6783, 0.1338], ["W", 0.1625, 0.1791, 0.0655], ["Se", 0.8299, 0.8454, 0.9957], ["Se", 0.8294, 0.8444, 0.132], ["W", 0.3292, 0.5117, 0.0657], ["Se", 0.9967, 0.1796, 0.9964], ["Se", 0.9951, 0.1776, 0.1345], ["W", 0.4936, 0.8433, 0.0656], ["Se", 0.1622, 0.5121, 0.9975], ["Se", 0.1626, 0.5118, 0.1346], ["W", 0.4951, 0.3447, 0.0651], ["Se", 0.1638, 0.0131, 0.9971], ["Se", 0.1613, 0.0111, 0.1341], ["W", 0.6621, 0.6778, 0.0644], ["Se", 0.3286, 0.3456, 0.9965], ["Se", 0.3292, 0.3449, 0.1345], ["W", 0.8314, 0.0127, 0.065], ["Se", 0.4946, 0.6778, 0.9963], ["Se", 0.4974, 0.6788, 0.1342], ["W", 0.662, 0.1811, 0.0653], ["Se", 0.3285, 0.8445, 0.9967], ["Se", 0.329, 0.8453, 0.1346], ["W", 0.8287, 0.5116, 0.0649], ["Se", 0.4952, 0.1784, 0.9958], ["Se", 0.4956, 0.179, 0.1344], ["W", 0.9964, 0.8449, 0.0646], ["Se", 0.6619, 0.5108, 0.9959], ["Se", 0.6621, 0.5121, 0.1335], ["W", 0.9957, 0.345, 0.0657], ["Se", 0.6619, 0.013, 0.9987], ["Se", 0.6628, 0.0119, 0.1327], ["Hf", 0.997, 0.7681, 0.8073], ["Hf", 0.3288, 0.2853, 0.6099], ["Hf", 0.3218, 0.5661, 0.5568], ["O", 0.5863, 0.4101, 0.3952], ["Hf", 0.8027, 0.9862, 0.8213], ["Hf", 0.7873, 0.6654, 0.3199], ["O", 0.0544, 0.5256, 0.625], ["O", 0.251, 0.4096, 0.3445], ["O", 0.4016, 0.1863, 0.7546], ["O", 0.0998, 0.0259, 0.386], ["O", 0.2455, 0.9624, 0.5233], ["O", 0.6738, 0.9054, 0.8821], ["O", 0.1032, 0.8599, 0.6396], ["O", 0.0387, 0.8999, 0.8753], ["O", 0.5337, 0.0151, 0.5369], ["O", 0.3548, 0.4535, 0.5019], ["Hf", 0.9868, 0.6454, 0.6641], ["O", 0.3596, 0.9364, 0.708], ["O", 0.3179, 0.293, 0.4205], ["Hf", 0.0764, 0.948, 0.557], ["O", 0.8593, 0.7064, 0.4009], ["O", 0.691, 0.8183, 0.4472], ["O", 0.3486, 0.1136, 0.6175], ["Hf", 0.4324, 0.4125, 0.3433], ["Hf", 0.2457, 0.4631, 0.4285], ["O", 0.161, 0.7616, 0.8234], ["O", 0.6271, 0.0007, 0.6521], ["O", 0.5854, 0.6053, 0.3164], ["Hf", 0.7896, 0.3999, 0.7893], ["O", 0.8416, 0.4716, 0.7077], ["O", 0.6311, 0.2893, 0.8385], ["O", 0.2209, 0.2742, 0.7897], ["O", 0.385, 0.5212, 0.7039], ["O", 0.4478, 0.1895, 0.4635], ["Hf", 0.6761, 0.3287, 0.3461], ["O", 0.5283, 0.6489, 0.5725], ["Hf", 0.5848, 0.749, 0.3735], ["O", 0.2895, 0.2067, 0.3252], ["Hf", 0.668, 0.3601, 0.6588], ["Hf", 0.3113, 0.1107, 0.3942], ["O", 0.4842, 0.1428, 0.3526], ["Hf", 0.1062, 0.2027, 0.3533], ["Hf", 0.2105, 0.5363, 0.6845], ["Hf", 0.4488, 0.1434, 0.8263], ["O", 0.4634, 0.8121, 0.4177], ["Hf", 0.1294, 0.0833, 0.8223], ["O", 0.1447, 0.4818, 0.5111], ["O", 0.7284, 0.1771, 0.358], ["O", 0.9261, 0.9165, 0.7944], ["O", 0.8861, 0.0736, 0.3902], ["O", 0.4621, 0.3158, 0.5499], ["Hf", 0.8597, 0.562, 0.4585], ["O", 0.8947, 0.7671, 0.2553], ["O", 0.9886, 0.9616, 0.4902], ["Hf", 0.244, 0.7604, 0.4531], ["O", 0.4586, 0.5566, 0.4082], ["O", 0.2248, 0.3998, 0.6138], ["O", 0.684, 0.7385, 0.6583], ["Hf", 0.55, 0.7953, 0.6361], ["O", 0.9247, 0.7346, 0.7242], ["O", 0.6458, 0.2325, 0.7229], ["O", 0.8182, 0.3888, 0.4181], ["O", 0.8055, 0.5037, 0.314], ["O", 0.9283, 0.3614, 0.8087], ["O", 0.1263, 0.1344, 0.5872], ["O", 0.6552, 0.0465, 0.4464], ["Hf", 0.9796, 0.4037, 0.5564], ["O", 0.646, 0.2363, 0.5975], ["Hf", 0.53, 0.0024, 0.3807], ["O", 0.4224, 0.7348, 0.832], ["O", 0.0568, 0.3046, 0.4172], ["O", 0.7694, 0.9347, 0.2351], ["O", 0.6846, 0.7933, 0.7739], ["O", 0.7805, 0.8433, 0.343], ["O", 0.3678, 0.7403, 0.5134], ["O", 0.8459, 0.2231, 0.513], ["Hf", 0.5721, 0.0314, 0.7283], ["O", 0.7336, 0.0589, 0.768], ["Hf", 0.9036, 0.909, 0.4175], ["O", 0.2127, 0.6084, 0.4082], ["O", 0.7766, 0.5485, 0.6233], ["O", 0.4978, 0.3725, 0.6643], ["Hf", 0.4313, 0.1125, 0.5408], ["O", 0.6858, 0.5516, 0.5], ["Hf", 0.7179, 0.1086, 0.5808], ["O", 0.7299, 0.161, 0.2565], ["Hf", 0.3861, 0.3526, 0.7395], ["O", 0.083, 0.3431, 0.7129], ["O", 0.3198, 0.9313, 0.4067], ["O", 0.2496, 0.5707, 0.7702], ["Hf", 0.5717, 0.8722, 0.4922], ["O", 0.9103, 0.2337, 0.6139], ["O", 0.1891, 0.4461, 0.8745], ["O", 0.0534, 0.6996, 0.4665], ["Hf", 0.7115, 0.6465, 0.576], ["O", 0.5867, 0.9063, 0.328], ["O", 0.5081, 0.4943, 0.7906], ["Hf", 0.7911, 0.0492, 0.2989], ["O", 0.228, 0.2029, 0.6841], ["Hf", 0.8491, 0.2178, 0.4284], ["O", 0.4839, 0.8, 0.7196], ["O", 0.9287, 0.0198, 0.6842], ["O", 0.3457, 0.6786, 0.6271], ["O", 0.1525, 0.9683, 0.7639], ["O", 0.882, 0.4862, 0.5294], ["O", 0.1474, 0.6759, 0.7107], ["Hf", 0.0458, 0.2001, 0.6549], ["O", 0.6773, 0.9116, 0.5656], ["Hf", 0.2433, 0.0105, 0.6885], ["O", 0.9924, 0.1648, 0.2907], ["Hf", 0.4845, 0.6497, 0.7711], ["O", 0.5416, 0.3515, 0.2877], ["O", 0.2911, 0.124, 0.8672], ["Hf", 0.488, 0.3959, 0.4712], ["O", 0.457, 0.9792, 0.8038], ["Hf", 0.8293, 0.8376, 0.7155], ["Hf", 0.0992, 0.361, 0.8055], ["O", 0.9892, 0.1512, 0.8377], ["O", 0.8896, 0.7935, 0.5731], ["Hf", 0.2999, 0.7808, 0.7732], ["O", 0.8588, 0.5817, 0.8212], ["H", 0.7223, 0.1508, 0.217], ["H", 0.4715, 0.2626, 0.2763], ["H", 0.8145, 0.8823, 0.2376], ["H", 0.9332, 0.7325, 0.229], ["H", 0.1016, 0.9038, 0.9029], ["H", 0.2569, 0.5401, 0.877], ["H", 0.4961, 0.8078, 0.8527], ["H", 0.6675, 0.9435, 0.9169]]}, "structure_after_r2scan": {"lattice_angstrom": [[11.424, 0.0, 0.0], [-5.712, 9.894, 0.0], [0.0, 0.0, 24.18]], "sites_fractional": [["W", 0.1924, 0.7349, 0.0638], ["Se", 0.8582, 0.4017, 0.994], ["Se", 0.8578, 0.4015, 0.1328], ["W", 0.3583, 0.0681, 0.0636], ["Se", 0.0253, 0.7336, 0.9947], ["Se", 0.0247, 0.7344, 0.1321], ["W", 0.191, 0.2352, 0.0637], ["Se", 0.8584, 0.9015, 0.9941], ["Se", 0.8597, 0.9016, 0.1316], ["W", 0.358, 0.5676, 0.064], ["Se", 0.0251, 0.2352, 0.9941], ["Se", 0.0245, 0.2347, 0.1331], ["W", 0.524, 0.9005, 0.0639], ["Se", 0.1916, 0.5683, 0.9949], ["Se", 0.1911, 0.5675, 0.1329], ["W", 0.5241, 0.4013, 0.0634], ["Se", 0.1917, 0.0688, 0.9949], ["Se", 0.1912, 0.0679, 0.1327], ["W", 0.6913, 0.7347, 0.0634], ["Se", 0.3575, 0.4014, 0.9944], ["Se", 0.358, 0.401, 0.133], ["W", 0.8594, 0.0686, 0.0636], ["Se", 0.5235, 0.7333, 0.9948], ["Se", 0.5252, 0.7346, 0.1331], ["W", 0.6911, 0.2364, 0.0634], ["Se", 0.3583, 0.9014, 0.9943], ["Se", 0.3585, 0.9018, 0.133], ["W", 0.8572, 0.5672, 0.0634], ["Se", 0.5239, 0.2348, 0.9941], ["Se", 0.5245, 0.235, 0.1327], ["W", 0.0251, 0.9013, 0.0632], ["Se", 0.691, 0.5679, 0.9942], ["Se", 0.6909, 0.5679, 0.1326], ["W", 0.0243, 0.401, 0.0635], ["Se", 0.6916, 0.0693, 0.9957], ["Se", 0.6918, 0.0691, 0.1321], ["Hf", 0.986, 0.7548, 0.8075], ["Hf", 0.3184, 0.2682, 0.6081], ["Hf", 0.3135, 0.5489, 0.5569], ["O", 0.5767, 0.3809, 0.3942], ["Hf", 0.7906, 0.9729, 0.8211], ["Hf", 0.7799, 0.6464, 0.3192], ["O", 0.048, 0.5142, 0.6249], ["O", 0.246, 0.3818, 0.3466], ["O", 0.3929, 0.171, 0.7533], ["O", 0.0916, 0.0005, 0.3874], ["O", 0.2338, 0.9541, 0.5228], ["O", 0.6605, 0.9092, 0.8818], ["O", 0.0905, 0.8478, 0.6399], ["O", 0.0324, 0.8883, 0.8754], ["O", 0.519, 0.9862, 0.5404], ["O", 0.3497, 0.4325, 0.5055], ["Hf", 0.9776, 0.6323, 0.6637], ["O", 0.3491, 0.9219, 0.7073], ["O", 0.3064, 0.2649, 0.4242], ["Hf", 0.0667, 0.9372, 0.5566], ["O", 0.8512, 0.6855, 0.4011], ["O", 0.683, 0.7915, 0.449], ["O", 0.3368, 0.0968, 0.6176], ["Hf", 0.4301, 0.3884, 0.3436], ["Hf", 0.2397, 0.4334, 0.4304], ["O", 0.152, 0.7512, 0.8223], ["O", 0.6187, 0.9885, 0.6516], ["O", 0.5766, 0.5819, 0.3173], ["Hf", 0.7807, 0.3864, 0.7876], ["O", 0.8319, 0.4587, 0.7063], ["O", 0.6219, 0.2752, 0.8362], ["O", 0.2125, 0.2604, 0.7891], ["O", 0.3758, 0.5062, 0.7045], ["O", 0.448, 0.1675, 0.4645], ["Hf", 0.6732, 0.2985, 0.3406], ["O", 0.5278, 0.6571, 0.5635], ["Hf", 0.5767, 0.726, 0.3757], ["O", 0.2848, 0.1813, 0.3277], ["Hf", 0.6576, 0.3459, 0.6568], ["Hf", 0.3059, 0.0865, 0.3963], ["O", 0.4793, 0.118, 0.3555], ["Hf", 0.1003, 0.1772, 0.3544], ["Hf", 0.2022, 0.5232, 0.6846], ["Hf", 0.4399, 0.1289, 0.8254], ["O", 0.4569, 0.7874, 0.4224], ["Hf", 0.1189, 0.0691, 0.8227], ["O", 0.1376, 0.4637, 0.5111], ["O", 0.7177, 0.1465, 0.3656], ["O", 0.9145, 0.9009, 0.7951], ["O", 0.8764, 0.0494, 0.3898], ["O", 0.4539, 0.2951, 0.5498], ["Hf", 0.8508, 0.5372, 0.4562], ["O", 0.8843, 0.7543, 0.2559], ["O", 0.9765, 0.9521, 0.4909], ["Hf", 0.2366, 0.7289, 0.4508], ["O", 0.4541, 0.5287, 0.4108], ["O", 0.2164, 0.3859, 0.6147], ["O", 0.6773, 0.7258, 0.6559], ["Hf", 0.5451, 0.7863, 0.6361], ["O", 0.9147, 0.7206, 0.7242], ["O", 0.6371, 0.2199, 0.7211], ["O", 0.8146, 0.3641, 0.4182], ["O", 0.7964, 0.4842, 0.316], ["O", 0.9186, 0.3474, 0.8065], ["O", 0.1145, 0.122, 0.5874], ["O", 0.6551, 0.0195, 0.4537], ["Hf", 0.9737, 0.3905, 0.5574], ["O", 0.634, 0.2192, 0.5963], ["Hf", 0.5243, 0.9803, 0.3889], ["O", 0.4139, 0.7239, 0.8321], ["O", 0.0506, 0.2758, 0.4194], ["O", 0.7393, 0.9342, 0.2378], ["O", 0.6739, 0.7796, 0.7741], ["O", 0.769, 0.8208, 0.3442], ["O", 0.3511, 0.7197, 0.5151], ["O", 0.8432, 0.2115, 0.5151], ["Hf", 0.5639, 0.0194, 0.7272], ["O", 0.7261, 0.0458, 0.766], ["Hf", 0.8944, 0.8861, 0.4181], ["O", 0.213, 0.58, 0.406], ["O", 0.7652, 0.5341, 0.622], ["O", 0.4874, 0.3577, 0.6632], ["Hf", 0.4241, 0.0926, 0.5421], ["O", 0.6769, 0.5294, 0.4996], ["Hf", 0.7118, 0.0948, 0.5795], ["O", 0.7305, 0.1913, 0.2725], ["Hf", 0.3777, 0.3386, 0.739], ["O", 0.0751, 0.3308, 0.7137], ["O", 0.3134, 0.9069, 0.4097], ["O", 0.2444, 0.5612, 0.7694], ["Hf", 0.5629, 0.8393, 0.4981], ["O", 0.9015, 0.2219, 0.6158], ["O", 0.1772, 0.4355, 0.873], ["O", 0.0458, 0.6693, 0.4622], ["Hf", 0.7044, 0.6332, 0.573], ["O", 0.5813, 0.8896, 0.3338], ["O", 0.5003, 0.4809, 0.79], ["Hf", 0.7826, 0.0428, 0.3048], ["O", 0.2195, 0.1899, 0.6836], ["Hf", 0.844, 0.1947, 0.4323], ["O", 0.4783, 0.7875, 0.7188], ["O", 0.9205, 0.005, 0.6847], ["O", 0.3421, 0.6611, 0.6276], ["O", 0.1414, 0.9562, 0.7636], ["O", 0.8751, 0.4705, 0.5295], ["O", 0.1374, 0.6628, 0.7102], ["Hf", 0.0364, 0.1863, 0.6557], ["O", 0.6871, 0.9079, 0.567], ["Hf", 0.2338, 0.9977, 0.6889], ["O", 0.9819, 0.1448, 0.2928], ["Hf", 0.4729, 0.6348, 0.7716], ["O", 0.5339, 0.3233, 0.2865], ["O", 0.283, 0.1108, 0.8656], ["Hf", 0.4831, 0.3737, 0.4705], ["O", 0.449, 0.9662, 0.8025], ["Hf", 0.819, 0.8228, 0.7162], ["Hf", 0.0884, 0.3443, 0.8052], ["O", 0.978, 0.1376, 0.8358], ["O", 0.8851, 0.7687, 0.5671], ["Hf", 0.291, 0.7687, 0.7731], ["O", 0.8505, 0.5676, 0.8202], ["H", 0.7388, 0.2138, 0.2337], ["H", 0.4627, 0.2355, 0.2745], ["H", 0.7828, 0.8809, 0.2326], ["H", 0.9382, 0.7388, 0.2295], ["H", 0.0953, 0.8894, 0.9024], ["H", 0.244, 0.529, 0.8787], ["H", 0.4869, 0.7976, 0.8532], ["H", 0.6555, 0.9529, 0.9152]]}, "definitions": "The barrier for holes is the channel's valence edge less the insulator's, and that for electrons is the insulator's conduction edge less the channel's. By our own rule, the glass's valence edge passes over one filled level for every 20 anions, which in oxides usually puts it 0.2 to 0.7 eV under the highest, and with nitrogen can put it further. Its conduction edge passes over up to as many empty levels that are spread over fewer than ten atoms.", "run_times": ["r²SCAN and HSE06 on the channel in our DFT code, 2 runs (3 to 12 atoms): 24 to 45 s each on 16 vCPUs (AMD EPYC, Intel Xeon).", "melt, quench and vibrations of the glass with PET-MAD, 6 runs (99 atoms): 858 to 1,550 s each on 4 vCPUs (AMD EPYC, Intel Xeon).", "r²SCAN relaxation of the glass in our DFT code, 6 runs (99 atoms): 121 to 575 s each on 16 vCPUs (AMD EPYC, Intel Xeon).", "levels of the glass in our DFT code, once with HSE06 and twice with dielectric-dependent PBE0, 6 runs (99 atoms): 457 to 883 s each on 16 vCPUs (AMD EPYC, Intel Xeon).", "melt and quench of the film with PET-MAD, 16 runs (129 atoms): 1,407 to 2,046 s each on 4 vCPUs (AMD EPYC, Intel Xeon).", "relaxation of the sheet on the film with PET-MAD and D3, 16 runs (165 atoms): 352 to 694 s each on 4 vCPUs (AMD EPYC, Intel Xeon).", "r²SCAN+rVV10 relaxation of the stack in our DFT code, 16 runs (165 atoms): 98 to 439 s each on 16 vCPUs (AMD EPYC, Intel Xeon)."]}